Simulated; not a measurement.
{"formula": "La3CSb", "space_group": "Pm-3m", "property": "plasma frequency and Fermi velocity", "method": {"name": "r²SCAN+rVV10", "program": "The DFT code and BoltzTraP2 26.3.1", "known_error": "In our tests on 28 metals, its plasma frequencies missed the measured ones by 13% in the median and were mostly too high, most of all in the magnets Fe and FeSn, at 1.7 and 2.6 times the measured."}, "notes": ["BoltzTraP2 interpolated the bands from 70 irreducible k-points. The sums over the Fermi surface are at 300 K, without spin–orbit coupling. The plasma frequency is Drude's, unscreened. All electrons are taken to have one mean free path λ, which isn't calculated. Correlations that make electrons heavier are left out."], "structure": {"cell": {"a": 5.165}, "sites": [["La", "3c", 0, 0.5, 0.5], ["C", "1b", 0.5, 0.5, 0.5], ["Sb", "1a", 0, 0, 0]], "relaxed_in": "r²SCAN+rVV10", "starting_structure": "a calculated one from the Alexandria database"}, "values": {"plasma_frequency_eV": 4.25, "rms_fermi_velocity_1e5_m_per_s": 5.2, "resistivity_times_mean_free_path_1e-16_ohm_m2": 14.5}, "ground_state": {"method": "r²SCAN+rVV10", "program": "dft", "energy_above_hull_meV_per_atom": 58, "magnetic_order": "none"}, "notes_on_the_results": {"notes": ["On their own k-mesh, these sums have 0.71 states per eV and atom at the Fermi level.", "The remaining notes are on the crystal's structure and ground state.", "The crystal lies 58 meV per atom above another structure of this formula, one from Alexandria in space group P6_3/mmc."]}, "run_times": {"this_property": ["r²SCAN+rVV10 single point with band energies, 2 runs (5 atoms, 500 k-points): 8 s (bands at 35 k-points) and 17 s (bands at 70 k-points) on 4 vCPUs.", "r²SCAN+rVV10 single point with band energies (5 atoms, 500 k-points, bands at 320 k-points): 15 s on 16 vCPUs (Intel Xeon).", "BoltzTraP2, band interpolation and Boltzmann transport, 2 runs (5 atoms, 5 bands): 3 s (35 irreducible k-points) and 5 s (70 irreducible k-points) on 4 vCPUs (AMD EPYC).", "Together these used 6.2 vCPU-minutes."]}}